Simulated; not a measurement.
{"formula": "LaN", "space_group": "Fm-3m", "property": "phonon spectrum", "method": {"name": "harmonic phonons by finite displacements in r²SCAN", "program": "Our DFT code for the forces and phonopy 4.13 for the interpolation, with our own scripts for the force constants and sums", "known_error": "In our tests of r²SCAN, 11 of 136 crystals with a measured structure had an imaginary mode, and in 7 crystals whose lowest mode was at 20i to 73i cm⁻¹, VASP's lay within 9 cm⁻¹ of it."}, "notes": ["In our runs in r²SCAN the transverse optical mode of such rare-earth nitrides was soft, and imaginary in LaN, NdN and SmN, whose measured structures are cubic. Other calculations also find cubic LaN unstable at 0 K, but stable at 500 K (Chen et al., arXiv:2104.12879). So the real mode may be much stiffer at room temperature, and any value that rests on it is doubtful.", "The force constants are from frozen waves at 8 distinct wavevectors, on a superlattice that is at least 15 Å across.", "The zone's boundary is listed only where a wave doubles the cell.", "The dispersion's lines are in the reciprocal axes of the conventional cell, and run from Γ up to the wave that doubles the primitive cell. A point with * is interpolated, which is least sure for the lowest branches, and can make a real mode imaginary. Without the LO–TO splitting, its longitudinal modes may be too low at ζ = 0, and any interpolated point is less sure.", "A negative frequency is an imaginary one.", "The remaining notes are on the crystal's structure and ground state.", "A real form can lie above another if it is made at high pressure or temperature. DFT can also misrank two forms, as r²SCAN puts rutile above anatase, and hcp Co above bcc."], "caution": "Some of these results are doubtful; see the notes after them.", "structure": {"cell": {"a": 5.305}, "sites": [["La", "4a", 0, 0, 0], ["N", "4b", 0.5, 0.5, 0.5]], "relaxed_in": "r²SCAN", "starting_structure": "a measured one from the Crystallography Open Database"}, "values": {"has_imaginary_modes": true, "most_imaginary_frequency_cm-1": -196, "most_imaginary_at": "Γ", "highest_frequency_cm-1": 511, "optical_frequencies_at_gamma_cm-1": [-196, -196, -196], "frequencies_at_zone_boundary_cm-1": {"X": [-79, -79, 64, 128, 128, 244], "L": [78, 78, 214, 244, 244, 481]}, "dispersion_cm-1": {"(ζ, 0, 0)": {"ζ = 0": [-196, -196, -196, 0, 0, 0], "ζ = 1/4*": [-116, -116, 60, 60, 78, 272], "ζ = 1/2": [-55, -55, 107, 107, 127, 414], "ζ = 3/4*": [-80, -80, 125, 125, 132, 329], "ζ = 1": [-79, -79, 64, 128, 128, 244]}, "(ζ, ζ, 0)": {"ζ = 0": [-196, -196, -196, 0, 0, 0], "ζ = 1/4*": [-51, 33, 81, 118, 125, 398], "ζ = 1/2": [78, 97, 173, 205, 219, 440], "ζ = 3/4*": [95, 97, 149, 182, 229, 318], "ζ = 1": [-79, -79, 64, 128, 128, 244]}, "(ζ, ζ, ζ)": {"ζ = 0": [-196, -196, -196, 0, 0, 0], "ζ = 1/8*": [-139, -139, 45, 45, 81, 256], "ζ = 1/4": [38, 38, 146, 150, 150, 474], "ζ = 3/8*": [70, 70, 191, 224, 224, 507], "ζ = 1/2": [78, 78, 214, 244, 244, 481]}}, "density_of_states": {"bin_width_cm-1": 40, "percent_of_modes": [2, 11, 22, 12, 14, 18, 2, 1, 2, 3, 4, 4, 1], "percent_imaginary": 3.7}, "mean_frequency_cm-1": null, "zero_point_energy_meV_per_atom": null, "vibrational_entropy_J_per_K_mol_atoms": null, "isochoric_heat_capacity_J_per_K_mol_atoms": null}, "ground_state": {"method": "r²SCAN", "program": "our DFT code", "energy_above_hull_meV_per_atom": 12, "magnetic_order": "none"}, "notes_on_the_results": {"notes": ["With so small a gap the electrons are smeared by 0.15 eV, as a metal's are, which can put some of them across it.", "The band gap in r²SCAN is too small for Born charges, so the LO–TO splitting is left out near Γ, and the top of each band of modes may be too low. So may the highest frequency, and any gap between the bands may be too wide or not be real.", "There are imaginary modes at 3 of the 8 wavevectors that were calculated. The lowest calculated mode is 196i cm⁻¹ at Γ. It has 91% of its kinetic energy on N. N moves furthest. So the crystal would distort at 0 K, unless zero-point motion prevents it. Heat can make such a structure stable, which harmonic phonons can't show.", "The sums over the modes don't count as values, since they need every mode to be real. With every imaginary mode, which is 3.7% of all, taken as a real one of the same size, the sums over the zone give a mean frequency of 181 cm⁻¹, a zero-point energy of 33.7 meV per atom, and at 298 K an entropy of 34.3 and a heat capacity of 23.0 J/(K·mol of atoms).", "The remaining notes are on the crystal's structure and ground state.", "The crystal lies 12 meV per atom above another structure of this formula, one from our own calculations in space group I4mm.", "In r²SCAN, a gap as narrow as this crystal's is often half the real one, or less."]}, "run_times": {"this_property": ["Our DFT code, r²SCAN single point (2 atoms, 20×20×20 k-mesh): 7 s on 4 vCPUs (AMD EPYC).", "Our DFT code, r²SCAN single point, 11 runs: from 17 s (4 atoms, 4,000 k-points) to 89 s (8 atoms, 2,000 k-points) on 16 vCPUs (AMD EPYC), summing to 8.9 min.", "phonopy, phonon spectrum and thermal properties from given force constants (2 atoms): 2 s on 4 vCPUs (Intel Xeon).", "phonopy, phonon density of states from given force constants (2 atoms): 2 s on 4 vCPUs (Intel Xeon).", "phonopy, phonon dispersion from given force constants (2 atoms): 2 s on 4 vCPUs (Intel Xeon).", "Together these used 2.4 vCPU-hours."]}}